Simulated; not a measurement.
{"formula": "C11H7Cl2NS", "space_group": "P2_1", "property": "relaxed structure and formation energy", "method": {"name": "r²SCAN+rVV10", "program": "dft", "known_error": "On molecular and organic crystals with hydrogen in our tests, none with a Hubbard U, it put 14 formation energies 0.1 eV per atom below their measured enthalpies, and made volumes 5% too small, on average. Its competing phases and elements may have used any of our builds. Put on one zero, their energies agreed within 0.13 meV per atom in nine of ten, but about one magnetic run in fifty ended in another state."}, "notes": ["The hull is built from a list of measured and predicted phases of these elements, in the same method. Most of those were relaxed by a learned potential and then loosely by DFT, which in a few left the potential's cell as it was.", "The formation energy leaves out zero-point energy, which matters with so much hydrogen.", "The cohesive energy is relative to free atoms, and not to free molecules.", "An organic compound can lie far above the hull and still keep, since its bonds change only over high barriers.", "The groups are judged by their atoms' distances, and leave out bonds to metals.", "A label such as C1 counts that element's sites, in the structure's order.", "The formation energy is relative to graphite, H₂ molecules, N₂ molecules, orthorhombic S₈ and Cl₂ molecules.", "Our list of phases has no other structure of this formula, so none was compared.", "In a crystal of molecules, the gap in r²SCAN+rVV10 was typically 35 to 45% narrower than by G₀W₀ in our tests."], "values": {"formation_energy_eV_per_atom": 0.006, "energy_above_hull_meV_per_atom": 286, "cohesive_energy_eV_per_atom": 5.07, "band_gap_eV": 3.51, "gap_is_direct": false, "least_direct_gap_eV": 3.62, "density_g_per_cm3": 1.67, "volume_Å3_per_atom": 11.59, "magnetic_order": "none", "covalent_groups_of_non_metals_per_formula_unit": {"C11H7Cl2NS": 1}, "dimensions_of_bonding": 0, "is_polar": true, "nearest_neighbours_Å": {"C–H": 1.08, "C–N": 1.31, "C–C": 1.38, "C–Cl": 1.72, "C–S": 1.75}, "neighbours": {"C1 and C3": "2 C at 1.39 to 1.40 Å (117 to 121° apart) and 1 S at 1.75 to 1.77 Å", "C2": "1 N at 1.31 Å, 1 C at 1.39 Å (N–C–C 125°) and 1 Cl at 1.74 Å", "C4, C6, C8, C9, C10 and C11": "1 H at 1.08 Å and 2 C at 1.38 to 1.40 Å (C–C–C 119 to 120°)", "C5": "2 C at 1.39 and 1.40 Å (118° apart) and 1 Cl at 1.72 Å", "C7": "1 H at 1.09 Å, 1 N at 1.34 Å and 1 C at 1.38 Å (N–C–C 124°)", "H1, H2, H3, H4, H5, H6 and H7": "1 C at 1.08 to 1.09 Å", "N": "2 C at 1.31 and 1.34 Å (117° apart)", "S": "2 C at 1.75 and 1.77 Å (103° apart)", "Cl1 and Cl2": "1 C at 1.72 to 1.74 Å"}, "lowest_mixture_of_other_formulas": [{"formula": "C", "share_of_atoms": 0.477}, {"formula": "NH4(HCl)3Cl", "space_group": "R3c", "share_of_atoms": 0.182, "formation_energy_eV_per_atom": -0.674, "structure_is_by_analogy": true}, {"formula": "NH4Cl", "space_group": "P-43m", "share_of_atoms": 0.182, "formation_energy_eV_per_atom": -0.706, "structure_is_from": "the Materials Project"}, {"formula": "CH4", "space_group": "I-43m", "share_of_atoms": 0.114, "formation_energy_eV_per_atom": -0.258, "structure_is_from": "the Materials Project"}, {"formula": "S", "share_of_atoms": 0.045}], "energy_above_that_mixture_meV_per_atom": 286}, "measured": ["Measured at 294 K: a = 7.492 Å, b = 8.426 Å, c = 8.750 Å and β = 93.71° (Peel et al., Dalton transactions, 2016; COD 7037083). The relaxed volume is 7.5% smaller. In the measured cell, the relaxed fractional coordinates put every atom but H within 0.10 Å of its measured place, and every H within 0.29 Å. A measured place of H is often rough, above all where it was found with X-rays, which hardly see H and put it too near the atom that it is bonded to.", "Measured: volume 12.53 Å³/atom (294 K, diffraction)."], "structure": {"cell": {"a": 7.347, "b": 7.949, "c": 8.757, "beta": 94.29}, "sites": [["C", "2a", 0.0192, 0, 0.2876], ["C", "2a", 0.1214, 0.1171, 0.0562], ["C", "2a", 0.1417, 0.379, 0.4586], ["C", "2a", 0.1482, 0.5776, 0.7529], ["C", "2a", 0.1574, 0.0194, 0.1869], ["C", "2a", 0.1578, 0.468, 0.3231], ["C", "2a", 0.1689, 0.6678, 0.8881], ["C", "2a", 0.2853, 0.2792, 0.5203], ["C", "2a", 0.3207, 0.4603, 0.252], ["C", "2a", 0.4479, 0.2742, 0.4495], ["C", "2a", 0.4662, 0.366, 0.3163], ["H", "2a", 0.0455, 0.5438, 0.2743], ["H", "2a", 0.261, 0.5655, 0.6811], ["H", "2a", 0.2689, 0.2067, 0.623], ["H", "2a", 0.2989, 0.726, 0.9239], ["H", "2a", 0.3334, 0.5295, 0.1468], ["H", "2a", 0.4057, 0.8646, 0.7372], ["H", "2a", 0.4401, 0.6984, 0.5009], ["N", "2a", 0.0362, 0.6893, 0.9828], ["S", "2a", 0.0688, 0.8823, 0.4547], ["Cl", "2a", 0.2931, 0.1479, 0.9325], ["Cl", "2a", 0.3638, 0.9209, 0.2241]], "relaxed_in": "r²SCAN+rVV10", "before_relaxation": {"source": "a measured one from the Crystallography Open Database", "space_group": "P2_1", "cell": {"a": 7.492, "b": 8.426, "c": 8.75, "beta": 93.71}, "sites": [["C", "2a", 0.0209, 0, 0.2855], ["C", "2a", 0.1237, 0.1191, 0.0585], ["C", "2a", 0.1391, 0.379, 0.4632], ["C", "2a", 0.1406, 0.5769, 0.7505], ["C", "2a", 0.1568, 0.0215, 0.1849], ["C", "2a", 0.157, 0.4688, 0.333], ["C", "2a", 0.1589, 0.668, 0.8815], ["C", "2a", 0.2786, 0.2821, 0.5181], ["C", "2a", 0.3187, 0.4642, 0.2613], ["C", "2a", 0.436, 0.2788, 0.4459], ["C", "2a", 0.4556, 0.3708, 0.3188], ["H", "2a", 0.0628, 0.5316, 0.2935], ["H", "2a", 0.235, 0.5671, 0.6871], ["H", "2a", 0.2655, 0.2191, 0.6039], ["H", "2a", 0.2687, 0.7167, 0.9049], ["H", "2a", 0.3328, 0.525, 0.1742], ["H", "2a", 0.4368, 0.8695, 0.7286], ["H", "2a", 0.4706, 0.714, 0.5167], ["N", "2a", 0.0291, 0.6908, 0.9772], ["S", "2a", 0.0673, 0.8804, 0.4478], ["Cl", "2a", 0.2915, 0.1515, 0.9347], ["Cl", "2a", 0.3589, 0.9276, 0.2181]]}}, "notes_on_the_results": {"notes": ["DFT reaches this structure both by itself and after a learned potential has taken the relaxation's first steps. No distortion of lower symmetry was looked for, except any that an order of spins or orbitals brings, so the crystal may be unstable against one.", "Its volume ends 7% smaller than in the measured structure from which it began. The calculation leaves out thermal and zero-point expansion.", "The strongest bonds, judged by their lengths, form separate C₁₁H₇NSCl₂ groups, and the shortest contact between those is H–H at 2.17 Å. Between atoms other than H it is C–N at 3.26 Å.", "No moments survive from a start with parallel spins.", "The band gap is indirect, from a point near k = (0.5, 0.4, 0) to Γ. The least direct gap lies at a point near k = (0.21, 0.09, 0.13). Here k is in the reciprocal axes of the conventional cell."]}, "run_times": {"relaxation_and_ground_state": ["The learned potential PET-MAD, first guess at the structure, which DFT may not use (44 atoms): 30 s on 4 vCPUs (AMD EPYC).", "r²SCAN+rVV10 single point, 2 runs (44 atoms, 3×3×3 k-mesh, spin-polarised): 15 to 17 s each on 16 vCPUs (AMD EPYC).", "r²SCAN+rVV10 relaxation, 5 runs (44 atoms): from 12 s (3×3×3 k-mesh, 2 steps) to 31 s (3×3×3 k-mesh, 11 steps) on 16 vCPUs (AMD EPYC), summing to 97 s.", "r²SCAN+rVV10 single point with band energies, 3 runs (44 atoms, 3×3×3 k-mesh): from 13 s (bands at 23 k-points) to 28 s (bands at 65 k-points) on 16 vCPUs (AMD EPYC), summing to 55 s.", "Together these used 51 vCPU-minutes."]}}